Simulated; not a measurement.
{"formula": "Ca6HfO8", "space_group": "Fm-3m", "property": "point defect", "of": {"defect": "Hf on Ca's site"}, "method": {"name": "DD-RSH-CAM supercell at one k-point, with the atoms held where r²SCAN left them after a search in PBEsol, and corrected for its size", "program": "VASP 6.6.1, with our DFT code for the band gap and the permittivities, and pydefect 0.10.1 for the correction", "known_error": "This sort of defect wasn't checked systematically, but donors' levels deeper than 0.1 eV were 0.4 eV from measured ones on average, and anion vacancies' 0.2 eV."}, "notes": ["Where Hf has a partly filled d or f shell, its levels are less sure, since its structures and spins come from semilocal functionals, and a hybrid too can misplace such a shell.", "Each charge's spin was chosen at a k-point that splits degenerate levels, and in PBEsol unless another came close there, so a higher one may be the true one. Only the nearest neighbours are listed, so longer bonds may be left out.", "The remaining notes are on the crystal's structure and ground state.", "The gap in r²SCAN is typically 20 to 30% too narrow, by our tests."], "caution": "Some of these results are doubtful; see the notes after them.", "values": {"host_band_gap_eV": 7.77, "stable_charges": null, "transition_levels": [{"charges": "+2/+1", "above_valence_band_eV": 6.45, "below_conduction_band_eV": 1.32}, {"charges": "+1/-1", "above_valence_band_eV": null, "below_conduction_band_eV": null}]}, "structure": {"cell": {"a": 9.529}, "sites": [["Ca", "24d", 0, 0.25, 0.25], ["Hf", "4a", 0, 0, 0], ["O", "8c", 0.25, 0.25, 0.25], ["O", "24e", 0.2202, 0, 0]], "relaxed_in": "r²SCAN", "starting_structure": "a calculated one from the Materials Project"}, "ground_state": {"method": "r²SCAN", "program": "our DFT code", "energy_above_hull_meV_per_atom": 12, "magnetic_order": "none"}, "notes_on_the_results": {"notes": ["Charges from +2 to −4 were calculated, in a supercell of 60 atoms whose images lie 9.5 Å apart. There, at one mean-value k-point, away from Γ, VASP relaxed 27 defect structures with PBEsol, and then, with r²SCAN, the best at each charge that the defect held. A relaxation stops, often at its first step in the second functional, once it is predicted to gain under 4 meV more in the first or 8 meV in the second, and that gain is counted. One that runs out of steps may have up to 50 meV left. The size correction (after Kumagai and Oba) uses a static permittivity of 12.4.", "VASP then ran DD-RSH-CAM on seven of the defect's structures and on the perfect cell, with the atoms held. Those are the states that were stable in r²SCAN or might become so, with any other spin that lay lowest in PBEsol but that neither of the two could hold, and the hybrid hasn't tested any other charge. The valence-band top is the perfect cell's highest level, moved by r²SCAN's step from its k-point to the true top, and the gap of 7.8 eV is DD-RSH-CAM's by our DFT code. These values leave out spin–orbit coupling, which narrows the ground state's gap by 0.04 eV. DD-RSH-CAM's share of exact exchange falls from 100% at short range to 30% at long range, which is the inverse of the crystal's electronic permittivity, and is half way between at 0.3 Å. Where a band edge is made of d levels whose shell isn't full, DD-RSH-CAM's gap can be far too wide: by 1 to 3 eV in the monoxides from MnO to NiO (Liu et al., 2020, J. Phys.: Condens. Matter 32, 015502). In our tests it is 0.7 eV too wide in TiO₂, whose shell is empty, and in LiCoO₂, whose cobalt has no moment, it is 6.5 eV where HSE06 gives 4.2.", "At a charge of 0 it was run only without spin, between two states that have spin. So a lower state there may have been missed, and the level that skips it isn't settled.", "As the Fermi level rises through the gap, the defect's charge seems to go from +2 to +1, then −1. (+2/+1) lies 6.45 eV above the valence-band top and 1.32 eV below the conduction-band bottom. (+1/−1) isn't settled, and came out 7.02 eV above the valence-band top and 0.75 eV below the conduction-band bottom. It takes more than one electron at once (negative U), and there the charge 0 lies 0.18 eV higher.", "Counting from the valence-band top, the study from r²SCAN's energies, in HSE06's gap of 5.8 eV, has (+2/+1) at 5.03 eV; (+1/0) at 5.38 eV; (0/−1) at 5.64 eV. That puts (+2/+1) 0.82 eV, (+1/0) 0.47 eV and (0/−1) 0.20 eV below HSE06's conduction-band bottom.", "At a charge of +2, it has 6 O at 2.14 Å, where Ca had 6 O at 2.39 Å. At a charge of +1, with one unpaired electron and 74% of the atoms' spin on one Hf, it has 6 O at 2.17 to 2.21 Å, where Ca had 6 O at 2.39 Å. At a charge of −1, with three unpaired electrons and 69% of the atoms' spin on one Hf, it has 6 O at 2.35 Å, where Ca had 6 O at 2.39 Å.", "In r²SCAN another spin lay about as low at a charge of 0. The hybrid may not have been run with that spin, so such a charge may be more stable than it seems here."]}, "run_times": {"this_property": ["Our DFT code, r²SCAN DFPT permittivity and Born charges with their ground state (15 atoms, 4×4×4 k-mesh, further k-points of its own for the field's response): 11 s on 16 vCPUs (AMD EPYC).", "Our DFT code, RPA@r²SCAN dielectric matrix at one q-point with its ground state (15 atoms, 4 k-points, 902 empty bands, 150 eV screening cutoff): 18 s on 16 vCPUs (AMD EPYC).", "Our DFT code, DD-RSH-CAM single point (15 atoms, 3×3×3 k-mesh): 22 s on 16 vCPUs (AMD EPYC).", "Our DFT code, r²SCAN single point (15 atoms, 4×4×4 k-mesh): 7 s on 4 vCPUs (AMD EPYC).", "Our DFT code, HSE06 single point (15 atoms, 3×3×3 k-mesh): 24 s on 16 vCPUs (AMD EPYC).", "Our DFT code, r²SCAN single point with band energies (15 atoms, 5×5×5 k-mesh, bands at 4 k-points): 7 s on 4 vCPUs (AMD EPYC).", "Our DFT code, r²SCAN DFPT Γ-point phonons, permittivity and Born charges with their ground state (15 atoms, 4×4×4 k-mesh, further k-points of its own for the field's response): 23 s on 16 vCPUs (AMD EPYC).", "pydefect, finite-size charge corrections, 33 runs: 2 to 3 s each on 4 vCPUs (AMD EPYC), summing to 92 s.", "Its runs, timed or not, include those on the perfect crystal, and the semilocal search for the defect's structures."]}}